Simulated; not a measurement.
{"material": "amorphous As₂₈Ge₈Se₅₉S₅", "family": "infrared chalcogenide glasses", "design": {"base": "Se", "second": "As", "second_percent": 28, "third": "S", "third_percent": 5, "fourth": "Ge", "fourth_percent": 8}, "nominal_atomic_percent": {"As": 28.0, "Ge": 8.0, "S": 5.0, "Se": 59.0}, "method": "One cell of this glass, which learned potentials quenched from the melt and DFT then relaxed. One cell's values scatter about the glass's. The melts were cooled under a load, which was chosen to bring six trial glasses near their measured densities. So fast a quench leaves more disorder than a real glass has, and the composition may really crystallise or unmix. VASP then calculated the cells in r²SCAN+rVV10 at one k-point, without spin. A cell counts as relaxed if no force is over 0.15 eV/Å. A learned potential proposes how the ions follow a strain or a field, and directions in which it slides are pinned. That can leave one cell's modulus a fifth too high. The moduli are Voigt's averages, an upper bound. Neighbours are counted within 0.4 Å of the sum of their covalent radii but not across four-membered rings, and their means are over the atoms. The mean bond length averages each kind of bond's median. The formation energy is from the elements' crystals and molecules, whose runs had their own cutoff and k-meshes, with no correction. The electrons' responses are plain r²SCAN's. The spectrum is of independent electrons on a finer mesh, with the empty bands raised by HSE06's shift. Tauc's line is fitted where α is 100,000 to 400,000 per cm. The index is at 1550 nm, from that spectrum alone. The index leaves out the defects' absorption, below the Tauc gap or under 0.25 eV in r²SCAN. A nearly gapless cell's index can be a fifth from the others'.", "check_against_measurements": {"summary": "Against measurements on chalcogenide films and glasses, this method's mean error, and its root-mean-square error in a change, were: density 3% low and 4% (32 cases, and 1 with no value); Young's modulus 14% low and 20% (32 cases); index 7% high and 11% (18 cases); dielectric constant κ 4% high and 24% (8 cases, and 2 with no value); Tauc gap 22% low and 29% (27 cases). Over amorphous materials of all sorts, they were 1% high and 2% for 50 bond lengths, and 1% high and 13% for 53 coordination numbers. Between like materials the Tauc gap did no better than predicting no change. There were too few cases to judge dielectric constant κ. No formation energy or thermal conductivity was compared.", "properties": {"density": {"bar": "met", "least_change_taken_as_resolved": "10%"}, "Young's modulus": {"bar": "missed, with an error in a change of 20%, against a bar of 13% and 44% for predicting no change", "least_change_taken_as_resolved": "22%"}, "refractive index": {"bar": "missed, with an error in a change of 11%, against a bar of 3.5% and 22% for predicting no change", "least_change_taken_as_resolved": "13%"}, "mean bond length": {"bar": "missed, with an error in a change of 2.7% among films, against a bar of 2% and 22% for predicting no change", "least_change_taken_as_resolved": "4%"}, "mean coordination number": {"bar": "missed, with an error in a change of 13% (15% among films), against a bar of 10% and 69% for predicting no change", "least_change_taken_as_resolved": "17%"}}, "failed": {"Tauc gap, between like materials": "an error in a change of 29%, against a bar of 9% and 24% for predicting no change"}}, "atoms_in_the_cell": {"As": 28, "Ge": 8, "S": 5, "Se": 59}, "density_g_per_cm3": 4.23, "youngs_modulus_gpa": 13.261, "mean_coordination": 2.44, "mean_bond_length_angstrom": 2.393, "formation_energy_ev_per_atom": -0.076, "static_dielectric_constant": 9.152, "refractive_index": 2.652, "tauc_gap_ev": 1.663, "bulk_modulus_gpa": 11.355, "shear_modulus_gpa": 5.079, "electronic_dielectric_constant": 6.776, "hse06_gap_between_levels_at_gamma_ev": 1.511, "failures": [], "structure_from_the_learned_potential": {"cubic_cell_side_angstrom": 14.389, "positions_angstrom": {"As": [[5.534, 13.972, 14.142], [9.502, 11.608, 9.408], [4.693, 0.688, 5.47], [7.362, 13.684, 4.059], [3.121, 1.69, 10.557], [7.404, 5.22, 4.907], [9.927, 4.284, 11.186], [13.388, 4.607, 14.058], [1.042, 13.381, 11.915], [4.358, 8.274, 0.124], [1.738, 7.409, 2.088], [0.383, 5.379, 5.206], [7.983, 1.907, 9.75], [6.843, 11.134, 6.714], [1.029, 6.774, 12.634], [11.524, 10.906, 3.521], [9.236, 0.493, 14.05], [11.4, 0.793, 9.267], [4.705, 9.788, 9.744], [6.49, 11.32, 10.589], [11.265, 12.659, 6.825], [3.449, 6.555, 4.968], [8.976, 11.468, 13.153], [13.388, 13.66, 2.652], [9.521, 7.425, 2.953], [4.415, 4.492, 9.786], [9.243, 2.508, 3.685], [13.615, 8.099, 9.595]], "Ge": [[11.279, 5.282, 4.909], [1.26, 10.431, 10.237], [5.382, 14.016, 8.496], [1.273, 2.185, 4.377], [8.929, 6.348, 13.953], [5.093, 11.454, 1.935], [7.401, 3.623, 0.045], [12.471, 14.151, 13.918]], "S": [[8.927, 13.529, 12.216], [11.64, 11.418, 8.695], [14.381, 3.255, 5.854], [7.658, 1.993, 12.97], [7.24, 13.233, 7.463]], "Se": [[11.195, 1.698, 13.356], [2.41, 8.535, 4.15], [3.827, 14.064, 3.489], [5.811, 9.235, 1.861], [9.593, 0.131, 3.987], [4.333, 3.298, 11.896], [0.51, 14.36, 4.553], [0.032, 0.389, 0.778], [4.111, 11.801, 4.053], [10.05, 6.586, 11.877], [2.194, 9.257, 0.591], [11.065, 12.837, 0.79], [1.997, 6.064, 6.849], [10.367, 9.049, 4.54], [1.26, 4.418, 13.289], [1.498, 3.439, 2.355], [6.627, 5.737, 13.58], [3.427, 13.865, 7.171], [13.842, 9.571, 11.523], [11.311, 2.898, 4.865], [12.873, 6.227, 6.4], [5.943, 1.939, 8.433], [6.591, 10.783, 12.883], [10.004, 10.252, 11.328], [13.062, 13.095, 11.883], [9.358, 6.123, 6.02], [5.178, 7.711, 6.156], [12.864, 11.46, 5.469], [7.833, 4.303, 9.973], [11.305, 4.58, 9.243], [3.531, 2.713, 5.031], [9.466, 4.445, 0.915], [8.126, 11.492, 4.606], [4.431, 1.537, 0.641], [0.993, 1.397, 11.673], [3.513, 6.664, 10.392], [2.393, 3.414, 9.042], [1.121, 12.704, 9.599], [8.466, 9.879, 7.963], [7.549, 2.874, 5.393], [9.585, 1.64, 7.954], [13.482, 7.013, 14.096], [7.03, 12.949, 1.624], [9.524, 8.366, 0.697], [3.171, 10.018, 11.584], [12.694, 0.159, 7.339], [0.151, 6.062, 10.496], [5.047, 13.251, 10.713], [13.405, 9.757, 2.567], [12.758, 2.826, 9.724], [1.058, 9.107, 8.319], [6.061, 2.731, 1.827], [3.694, 12.486, 0.285], [3.785, 6.295, 1.366], [5.663, 7.717, 10.496], [13.593, 3.925, 2.018], [0.146, 11.73, 1.781], [11.622, 6.24, 2.73], [6.149, 5.715, 6.911]]}}, "structure_relaxed_by_dft": {"cubic_cell_side_angstrom": 14.332, "positions_angstrom": {"As": [[5.839, 0.192, 13.883], [9.443, 11.615, 9.344], [4.734, 0.693, 5.413], [7.336, 13.726, 3.802], [3.079, 1.69, 10.608], [7.382, 5.136, 5.017], [10.013, 4.316, 11.231], [13.279, 4.492, 14.05], [1.214, 13.295, 11.772], [4.247, 8.304, 0.035], [1.725, 7.342, 2.069], [0.436, 5.284, 5.224], [7.973, 1.744, 9.888], [6.864, 11.186, 6.506], [1.015, 6.699, 12.628], [11.278, 10.749, 3.48], [9.579, 0.121, 14.328], [11.469, 0.797, 9.36], [4.684, 9.722, 9.58], [6.486, 11.221, 10.431], [11.151, 12.768, 6.815], [3.462, 6.554, 4.965], [8.872, 11.246, 13.083], [13.454, 13.621, 2.925], [9.408, 7.321, 2.911], [4.318, 4.567, 9.726], [9.199, 2.603, 3.671], [13.568, 7.891, 9.516]], "Ge": [[11.261, 5.247, 4.89], [1.216, 10.347, 10.095], [5.383, 13.967, 8.435], [1.341, 2.138, 4.418], [8.775, 6.433, 13.82], [5.005, 11.598, 1.62], [7.077, 3.787, 0.086], [12.728, 14.025, 13.957]], "S": [[8.801, 13.398, 12.396], [11.584, 11.51, 8.665], [0.031, 3.165, 5.903], [7.305, 1.887, 13.225], [7.244, 13.257, 7.337]], "Se": [[11.319, 1.534, 13.421], [2.434, 8.519, 4.117], [3.874, 14.097, 3.4], [5.749, 9.357, 1.663], [9.582, 0.223, 3.805], [4.137, 3.461, 11.87], [0.665, 14.216, 4.747], [0.274, 0.236, 0.975], [4.281, 11.827, 3.877], [9.872, 6.672, 11.729], [2.048, 9.212, 0.574], [11.124, 12.707, 0.755], [2.032, 6.012, 6.86], [10.137, 8.932, 4.58], [1.228, 4.332, 13.31], [1.493, 3.351, 2.369], [6.447, 5.889, 13.418], [3.426, 13.851, 7.122], [13.803, 9.407, 11.419], [11.287, 2.871, 4.847], [12.861, 6.158, 6.39], [5.963, 1.945, 8.556], [6.558, 10.609, 12.724], [9.971, 10.193, 11.207], [13.217, 12.788, 12.025], [9.363, 6.034, 6.083], [5.198, 7.667, 6.202], [12.617, 11.487, 5.379], [7.81, 4.128, 10.264], [11.25, 4.568, 9.187], [3.594, 2.739, 4.99], [9.28, 4.451, 0.726], [8.178, 11.548, 4.4], [4.33, 1.604, 0.715], [0.88, 1.344, 11.586], [3.381, 6.721, 10.334], [2.474, 3.25, 8.875], [1.051, 12.609, 9.454], [8.457, 9.92, 7.803], [7.565, 2.787, 5.467], [9.606, 1.617, 8.103], [13.344, 6.917, 13.994], [7.096, 13.019, 1.39], [9.502, 8.362, 0.704], [3.16, 10.013, 11.424], [12.656, 0.256, 7.32], [0.31, 5.92, 10.411], [4.995, 13.114, 10.594], [13.287, 9.624, 2.77], [12.765, 2.905, 9.767], [0.949, 9.037, 8.18], [5.697, 3.125, 1.899], [3.594, 12.534, 0.099], [3.816, 6.329, 1.339], [5.609, 7.651, 10.35], [13.505, 3.782, 2.066], [14.277, 11.608, 1.842], [11.541, 6.194, 2.707], [6.159, 5.7, 7.016]]}}, "run_times": ["melt and quench on a learned NEP in LAMMPS, and an anneal on PET-MAD-S 1.6, 6 runs (100 atoms): 1,252 to 1,293 s each on 4 vCPUs (AMD EPYC).", "r²SCAN+rVV10 relaxation in VASP, 6 runs (100 atoms): 545 to 2,370 s each on 16 vCPUs (AMD EPYC, Intel Xeon).", "r²SCAN response to a field in VASP, 4 runs (100 atoms): 1,056 to 2,585 s each on 16 vCPUs (AMD EPYC, Intel Xeon).", "r²SCAN+rVV10 force constants in VASP, 4 runs (100 atoms): 545 to 1,087 s each on 16 vCPUs (AMD EPYC, Intel Xeon).", "r²SCAN+rVV10 elastic constants in VASP, 5 runs (100 atoms): 730 to 1,078 s each on 16 vCPUs (AMD EPYC, Intel Xeon).", "HSE06 levels in VASP, 4 runs (100 atoms): 170 to 270 s each on 16 vCPUs (AMD EPYC).", "r²SCAN optical spectrum in VASP, 4 runs (100 atoms): 351 to 1,029 s each on 16 vCPUs (AMD EPYC, Intel Xeon).", "r²SCAN+rVV10 elastic constants in VASP, with no result: 1,059 s on 16 vCPUs (Intel Xeon)."]}